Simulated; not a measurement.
{"formula": "MgSc2S4", "space_group": "Fd-3m", "property": "point defect", "of": {"defect": "F on S's site"}, "method": {"name": "r²SCAN supercell at one k-point, searched from several starting structures in PBEsol, corrected for its size, and set against HSE06's band edges", "program": "VASP 6.6.1, with our DFT code for the band edges and the permittivity, and pydefect 0.10.1 for the correction", "known_error": "Twenty donors' levels were 0.15 eV from measured ones on average, but the seven deeper than 0.1 eV were 0.4 off and the worst 1.4; formation energies were 0.5 eV off for Schottky and Frenkel pairs, nearly all in halides, and a like calculation of neutral oxygen vacancies was 0.8 eV off."}, "notes": ["Charges from +1 to −1 were calculated, in a supercell of 56 atoms whose images lie 10.7 Å apart. There, at one mean-value k-point, away from Γ, VASP relaxed eight defect structures with PBEsol, and then, with r²SCAN, the best at each charge that the defect held. A relaxation stops, often at its first step in the second functional, once it is predicted to gain under 4 meV more in the first or 8 meV in the second, and that gain is counted. One that runs out of steps may have up to 50 meV left. The size correction (after Kumagai and Oba) uses a static permittivity of 13.9.", "The remaining notes are on the crystal's structure and ground state.", "The gap in r²SCAN is typically 20 to 30% too narrow, by our tests."], "caution": "Some of these results are doubtful; see the notes after them.", "values": {"host_band_gap_eV": 2.63, "stable_charges": [1, 0], "transition_levels": [{"charges": "+1/0", "above_valence_band_eV": 2.59, "below_conduction_band_eV": 0.04, "kind": "shallow donor"}], "formation_energy_with_fermi_level_at_valence_band_top_eV": {"+1": -0.71, "0": 1.88}, "formation_energy_with_fermi_level_in_mid_gap_eV": 0.6, "growth_for_these_energies": {"favours_the_defect": "most", "chemical_potentials_from_elements_at_0_K_eV": {"F": -5.18, "S": -2.21}, "in_equilibrium_with": ["solid MgS from the Materials Project", "solid MgF₂ from the Materials Project", "solid Sc₃S₄ (structure by analogy)"]}}, "structure": {"origin_choice": 2, "cell": {"a": 10.663}, "sites": [["Mg", "8a", 0.125, 0.125, 0.125], ["Sc", "16d", 0.5, 0.5, 0.5], ["S", "32e", 0.2577, 0.2577, 0.2577]], "relaxed_in": "r²SCAN", "starting_structure": "a measured one from the Crystallography Open Database"}, "ground_state": {"method": "r²SCAN", "program": "our DFT code", "energy_above_hull_meV_per_atom": 0, "magnetic_order": "none"}, "notes_on_the_results": {"notes": ["Aligned by the mean electrostatic potential, HSE06's valence-band top lies 0.35 eV below r²SCAN's, and its conduction-band bottom 0.28 eV above r²SCAN's, whose gap is 2.00 eV with the supercell's settings. Unless it is said below, a deep level stays put while those edges move, so its depth changes by that edge's shift.", "The level (+1/0) is shallow: no deeper state of its electron was found by a search that began in PBEsol, and a hydrogen-like model with a calculated band mass of 0.6 free-electron masses binds it by roughly 0.042 eV.", "At a charge of +1, it has 1 Mg at 2.01 Å and 3 Sc at 2.63 to 2.77 Å, where S had 1 Mg at 2.45 Å and 3 Sc at 2.59 Å.", "At a charge of −1 the extra electrons spread widely from each of the search's usual starting structures that settled in PBEsol, whose conduction band lies too low. So four distorted starting structures were relaxed again at a k-point where that band lies 0.46 eV higher. None gave a settled structure with those electrons localised in the gap. A DX centre isn't ruled out.", "F₂ is taken as no richer than at 1000 K and 1 bar, and all else is at 0 K. With the Fermi level less than 0.71 eV above the valence-band top its energy is below zero, so it would form until it had pushed the Fermi level back.", "Only the nearest neighbours are listed, so longer bonds may be left out. HSE06 often makes so wide a gap too narrow, by a few tenths of an eV or, in the widest, by over 2 eV, so levels may lie further from one edge or both than is given, and one just inside the true gap may be missed. The edges' error also passes into the formation energies of charged states, and of those with a shallow or localised carrier."]}, "run_times": {"this_property": ["Our DFT code, r²SCAN single point (14 atoms, 3×3×3 k-mesh): 5 s on 4 vCPUs (AMD EPYC).", "Our DFT code, HSE06 single point (14 atoms, 3×3×3 k-mesh): 14 s on 16 vCPUs (AMD EPYC).", "Our DFT code, r²SCAN single point with band energies (14 atoms, 4×4×4 k-mesh, bands at 4 k-points): 10 s on 4 vCPUs (AMD EPYC).", "Our DFT code, r²SCAN DFPT Γ-point phonons, permittivity and Born charges with their ground state (14 atoms, 4×4×4 k-mesh, further k-points of its own for the field's response): 40 s on 16 vCPUs (AMD EPYC).", "pydefect, finite-size charge corrections, 7 runs: 2 to 3 s each on 4 vCPUs (AMD EPYC), summing to 17 s.", "Its runs, timed or not, include those on the perfect crystal, and any on an element, but not those behind its hull of competing phases."]}}